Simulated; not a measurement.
{"formula": "LaMnCo2", "space_group": "R-3m", "property": "electric field gradients and quadrupole couplings", "method": {"name": "r²SCAN", "program": "dft", "known_error": "In our tests on 74 crystals, none a known magnet or with a U, 83 quadrupole couplings lay typically 10% from the measured ones, but small ones can be far off, and in four salts with nearly degenerate d orbitals Fe's Mössbauer splittings were mostly 1.6 to 3 times too large."}, "notes": ["The gradients are for atoms at rest. Vzz is the tensor's principal value of largest size. A coupling is the size of eQVzz/h, for the isotope's tabulated quadrupole moment Q (Stone, IAEA, INDC(NDS)-0833, 2021).", "The gradients are those of the magnetic state, whose order, uneven filling of the orbitals or slight distortion can give a site a gradient or an asymmetry that the structure's symmetry forbids. Where it makes a site's atoms differ, the largest is given. An NQR line leaves out the hyperfine field of that order, which would split it.", "The remaining notes are on the crystal's structure and ground state.", "r²SCAN puts the magnetic metals Cr, Fe and Co too low in energy beside many of their compounds, so one that has been made can seem unstable, most of all where that element is among its competing phases.", "r²SCAN can give a metal moments that are too large, or that the real one lacks, and can choose the wrong order."], "caution": "Some of these results are doubtful; see the notes after them.", "values": {"sites": {"La": {"Vzz_1e21_V_per_m2": -13.7, "asymmetry": 0.0, "isotope": "139La", "quadrupole_coupling_size_MHz": 68.3, "highest_NQR_line_MHz": 14.6}, "Mn": {"Vzz_1e21_V_per_m2": 10.3, "asymmetry": 0.0, "isotope": "55Mn", "quadrupole_coupling_size_MHz": 82.3, "highest_NQR_line_MHz": 24.7}, "Co": {"Vzz_1e21_V_per_m2": 7.0, "asymmetry": 0.0, "Vzz_axis": "along c (towards a neighbouring La)", "isotope": "59Co", "quadrupole_coupling_size_MHz": 71.1, "highest_NQR_line_MHz": 15.2}}}, "structure": {"cell": {"a": 4.254, "c": 15.083}, "sites": [["La", "3a", 0, 0, 0], ["Mn", "3b", 0, 0, 0.5], ["Co", "6c", 0, 0, 0.1818]], "relaxed_in": "r²SCAN", "starting_structure": "a calculated one from the Alexandria database"}, "ground_state": {"method": "r²SCAN", "program": "dft", "energy_above_hull_meV_per_atom": 219, "magnetic_order": "antiferromagnetic"}, "notes_on_the_results": {"notes": ["By Löwdin's projections, Co's d orbitals hold 7.80 electrons, and dxy + dx²−y² − (dxz + dyz)/2 − dz² is −0.04, with z along the axis of Vzz. These counts move charge from anions to cations, so they compare only between sites with like neighbours, and to about 0.03 electron. A positive imbalance makes Vzz more positive, but uneven p orbitals, which aren't counted, often outweigh it.", "At La and Mn, a coarser mesh of k-points may change the gradient by up to a quarter, or by 0.04 × 10²¹ V/m² where it is small."]}, "run_times": {"this_property": ["r²SCAN single point with electric field gradients, 2 runs (8 atoms, spin-polarised): 30 s (1,350 k-points) and 78 s (3,267 k-points) on 16 vCPUs (Intel Xeon).", "r²SCAN single point (8 atoms, 1,728 k-points, spin-polarised): 70 s on 16 vCPUs (Intel Xeon).", "Together these used 47 vCPU-minutes."]}}